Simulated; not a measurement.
{"formula": "Ba3InP3", "space_group": "Pnma", "property": "band gap", "method": {"name": "HSE06, without phonons or spin–orbit coupling, but for the values that name the coupling", "program": "dft", "known_error": "In our tests on 150 semiconductors to which it gave 1 to 4 eV, HSE06 missed the measured gap by 0.3 eV on average, and was up to about 1 eV too narrow in ionic ones."}, "caution": "The crystal's structure or ground state is in some doubt; see the notes after the results.", "values": {"band_gap_eV": 1.2, "gap_type": "direct", "valence_top_at": "Γ", "conduction_bottom_at": "Γ", "least_direct_gap_eV": 1.2, "band_gap_with_spin_orbit_eV": 1.19}, "structure": {"cell": {"a": 13.748, "b": 4.5, "c": 14.124}, "sites": [["Ba", "4c", 0.0829, 0.25, 0.1066], ["Ba", "4c", 0.2768, 0.25, 0.303], ["Ba", "4c", 0.3652, 0.25, 0.0021], ["In", "4c", 0.0529, 0.25, 0.7038], ["P", "4c", 0.0409, 0.25, 0.3503], ["P", "4c", 0.0843, 0.25, 0.8835], ["P", "4c", 0.2294, 0.25, 0.6303]], "relaxed_in": "r²SCAN+rVV10", "starting_structure": "a calculated one from the Alexandria database"}, "ground_state": {"method": "r²SCAN+rVV10", "program": "dft", "energy_above_hull_meV_per_atom": 0, "band_gap_eV": 0.84, "magnetic_order": "none"}, "notes_on_the_results": {"notes": ["The gap with spin–orbit coupling is HSE06's, less the 0.01 eV that the coupling takes from the gap in r²SCAN on this structure.", "The remaining notes are on the crystal's structure and ground state.", "Learned potentials relaxed some other structures of this formula and put them higher, and DFT didn't calculate them, so one may still be lower."]}, "run_times": {"this_property": ["HSE06 single point with band energies (28 atoms, 6 k-points, bands at 7 k-points): 48 s on 32 vCPUs (AMD EPYC).", "r²SCAN single point (28 atoms, 12 k-points): 30 s on 4 vCPUs (AMD EPYC).", "r²SCAN single point (28 atoms, 60 k-points): 22 s on 16 vCPUs (AMD EPYC).", "r²SCAN single point with band energies, 2 runs (28 atoms, 32 k-points): 19 s (bands at 4 k-points) and 41 s (bands at 66 k-points) on 16 vCPUs (AMD EPYC).", "r²SCAN+SOC single point with band energies (28 atoms, 20 k-points, with a search for the band edges over many further k-points): 64 s on 16 vCPUs (AMD EPYC).", "Together these used 67 vCPU-minutes.", "Of these, the runs added for a study of the band edges with spin–orbit coupling (methods run: r²SCAN, r²SCAN+SOC) used 41 vCPU-minutes.", "A calculation may also rest on runs that weren't added for it."]}}